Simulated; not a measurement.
{"formula": "Ba2Mo3O10", "space_group": "C2/m", "property": "refractive index and optical absorption", "method": {"name": "r²SCAN+U by independent particles, moved to HSE06's gap, without excitons, local fields, phonons or spin–orbit coupling", "program": "dft", "known_error": "We have no test on magnets, and in our tests on 54 other crystals with direct gaps over 1.2 eV, it missed the refractive index measured below the gap by 3% on average."}, "notes": ["Those differ slightly, which adds to the error of any difference between the runs, and can by itself fail a check.", "In a magnet one shift for all transitions is crude, and those within an ion's own shell, which colour many such crystals, are missing. Its magnetic order, with its orbitals, has less symmetry than the given structure, and so adds to any difference between polarisations. Domains, or warmth, would average that part out.", "The onsets share the error of HSE06's gap. In our one test on a magnet of a 4d or 5d metal HSE06's gap was about 2 eV wider than the measured one, and in 44 magnetic insulators of 3d metals it missed by 0.7 eV on average.", "Coordinates of k are in the reciprocal axes of the conventional cell.", "The remaining notes are on the crystal's structure and ground state.", "The gap in r²SCAN+U may be too narrow, but a U on Mo or W can also open a gap in a crystal that is really a metal.", "r²SCAN+U can choose the wrong magnetic order, or give one to a crystal that really has none.", "A U can give moments to a compound with one d electron that really has none, as it does the metal SrVO₃, and VO₂, whose ions really pair."], "caution": "Some of these results are doubtful; see the notes after them.", "structure": {"cell": {"a": 18.464, "b": 6.118, "c": 7.851, "beta": 113.03}, "sites": [["Ba", "4i", 0.1088, 0, 0.7203], ["Ba", "4i", 0.2106, 0, 0.3123], ["Mo", "4g", 0, 0.2384, 0], ["Mo", "4i", 0.3161, 0, 0.9856], ["Mo", "4i", 0.4215, 0, 0.5423], ["O", "4e", 0.25, 0.25, 0], ["O", "4h", 0, 0.2992, 0.5], ["O", "4i", 0.024, 0, 0.1807], ["O", "4i", 0.2735, 0, 0.7375], ["O", "4i", 0.3681, 0, 0.2473], ["O", "4i", 0.473, 0, 0.8014], ["O", "8j", 0.1027, 0.2672, 0.0194], ["O", "8j", 0.1427, 0.2744, 0.4819]], "relaxed_in": "r²SCAN+U (U = 2.7 eV on Mo)", "starting_structure": "a calculated one from the Alexandria database"}, "values": {"refractive_index_at_long_wavelengths": 2.48, "electronic_permittivity": 6.16, "refractive_index_at_589_nm": 2.45, "refractive_index_at_589_nm_by_polarisation": {"at 22° from a": 2.23, "at 24° from b": 2.54, "at 35° from c": 2.61}, "birefringence_at_long_wavelengths": 0.212, "birefringence_at_589_nm": 0.387, "abbe_number": null, "onset_of_direct_absorption_at_1_per_μm_eV": 1.43, "onset_above_band_gap_eV": 0.09, "onset_of_direct_absorption_at_10_per_μm_eV": 3.28, "direct_absorption_at_589_nm_per_μm": 5.1, "efficiency_of_an_ideal_solar_cell_0.5_μm_thick_by_direct_absorption_percent": 30.5}, "ground_state": {"method": "r²SCAN+U", "program": "dft", "energy_above_hull_meV_per_atom": 90, "magnetic_order": "antiferromagnetic"}, "notes_on_the_results": {"notes": ["Every transition is moved up by 0.14 eV, which makes the least direct gap 1.34 eV, as in HSE06. That is also its band gap.", "The transition across r²SCAN+U's least direct gap, at a point near k = (0.16, 0.47, 0.01), is weak: its Kane energy 2|p|²/m is 0.01 eV, as a mean over polarisations. The first transition at that point whose mean Kane energy is 1 eV or more lies 3.00 eV higher.", "Some polarisation reaches 1 per μm at 1.39 eV, and at 2.05 eV all of them do, a spread of 0.66 eV. The first polarisation lies at 24° from a and the last perpendicular to the ab plane, 68° apart.", "Up to 8 eV, the mean ε₂, smoothed, has peaks of 1.8 at 1.8 eV, 7.1 at 4.7 eV and 3.4 at 6.6 eV.", "Light of 589 nm lies above the direct gap, so the index there is the real part of a complex one, which we haven't tested and which can change fast with the wavelength. The mean index rises by 0.0122 from 656 to 486 nm, for an Abbe number of 118.8, which doesn't count, since the crystal absorbs at or near those wavelengths.", "Sunlight (AM1.5G) offers 35.1 mA/cm² above the band gap of 1.33 eV, of which a film 500 nm thick on a mirror, with no reflection at its front, absorbs 32.0. With only the radiative loss of a perfect absorber with that gap, a film's efficiency would be 30.5%.", "HSE06 can hold up moments and open a false gap in a compound of a 4d or 5d metal that is really a metal, as many ruthenates and molybdates are.", "The remaining notes are on the crystal's structure and ground state.", "A U works against bonds between atoms of Mo or W, and favours moments in their place: in our tests with r²SCAN, it removed the pairs of MoO₂'s measured structure, and took the real La₂Mo₂O₇ from 9 to 67 meV per atom above the hull. Here such atoms have moments and lie near enough to bond, so those moments, the structure and any gap may be false, and the crystal may seem more stable than it is."]}, "run_times": {"this_property": ["HSE06 single point with band energies (30 atoms, 36 k-points, bands at 9 k-points, spin-polarised): 2.5 min on 32 vCPUs (AMD EPYC).", "PBEsol+U single point, 2 runs (30 atoms, 8 k-points, spin-polarised): 28 to 29 s each on 4 vCPUs (AMD EPYC).", "PBEsol+U search for the lowest filling of the orbitals (30 atoms, 8 k-points, spin-polarised, light settings): 76 s on 4 vCPUs (AMD EPYC).", "HSE06 single point with band energies (30 atoms, 36 k-points, bands at 9 k-points, spin-polarised): 12 min on 32 vCPUs (AMD EPYC).", "r²SCAN+U single point with independent-particle optics, 2 runs (30 atoms, 96 k-points, spin-polarised): 3.9 min (1 k-point for the optics, 89 empty bands) and 82 min (138 empty bands) on 16 vCPUs (AMD EPYC).", "Together these used 31 vCPU-hours."]}}